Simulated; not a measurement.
{"formula": "MnAlW2O8", "space_group": "P-1", "property": "magnetic ground state among collinear orders", "method": {"name": "r²SCAN+U (U = 1.7 eV on Mn and 3 eV on W)", "program": "dft", "known_error": "On oxides and halides with a U in our tests, it told rightly whether a magnet has a net moment or is an antiferromagnet in 158 of 184, missed measured ordered moments by 0.3 μB on average, and gave an order to 10 of 11 that really have none. Its competing phases and elements may have used any of our builds. Put on one zero, their energies agreed within 0.13 meV per atom in nine of ten, but about one magnetic run in fifty ended in another state."}, "notes": ["The moments are spins alone, and a site's is that within a sphere whose radius is about 0.4 of its atom's shortest bond. That holds only a third to three quarters of a 4d or 5d ion's spin.", "A label such as W2 counts that element's sites, in the structure's order.", "The values with spin–orbit coupling rest on a further run, with no atom moved and the spins started along c. All the others leave it out.", "The gap in r²SCAN+U may be too narrow, but a U on Mo or W can also open a gap in a crystal that is really a metal.", "The magnetic orders were compared without spin–orbit coupling, which is strong on W, and can change which is lowest."], "caution": "Some of these results are doubtful; see the notes after them.", "values": {"magnetic_order": "antiferromagnetic", "kind_of_order_is_decided_in_this_method": true, "net_moment_μB_per_formula_unit": 0.0, "site_moments_μB": {"Mn": [4.02, -4.02], "W2": [0.4, -0.4]}, "with_spin_orbit": {"sizes_of_spin_moments_μB": {"Mn": 4.02, "W": {"from": 0.02, "to": 0.39}}}, "without_it_on_the_same_k_points": {"sizes_of_spin_moments_μB": {"Mn": 4.02, "W": {"from": 0.02, "to": 0.4}}}, "list_of_orders": [{"order": "the ground state's order (spins opposed in none of the W2–W2 pairs at 3.11 Å, all at 3.15 Å, all of the Mn–W2 pairs at 3.51 Å and none of the Mn–Mn pairs at 5.58 Å)", "energy_meV_per_magnetic_atom": -22}, {"order": "spins opposed in none of the W2–W2 pairs at 3.11 Å, all at 3.15 Å, all of the Mn–W2 pairs at 3.51 Å and all of the Mn–Mn pairs at 5.58 Å", "energy_meV_per_magnetic_atom": -21}, {"order": "spins opposed in all of the W2–W2 pairs at 3.11 Å, all at 3.15 Å, all of the Mn–W2 pairs at 3.51 Å and none of the Mn–Mn pairs at 5.58 Å", "energy_meV_per_magnetic_atom": -16.3}, {"order": "parallel spins", "energy_meV_per_magnetic_atom": 0}]}, "structure": {"cell": {"a": 5.015, "b": 5.603, "c": 9.17, "alpha": 90.35, "beta": 88.59, "gamma": 88.92}, "sites": [["Mn", "2i", 0.2447, 0.1538, 0.2592], ["Al", "2i", 0.2533, 0.1626, 0.7402], ["W", "2i", 0.2444, 0.6766, -0.0028], ["W", "2i", 0.2449, 0.6621, 0.496], ["O", "2i", 0.0594, 0.3853, 0.1095], ["O", "2i", 0.0667, 0.8546, 0.1355], ["O", "2i", 0.0811, 0.3818, 0.6227], ["O", "2i", 0.1275, 0.8918, 0.6312], ["O", "2i", 0.3797, 0.8981, 0.8767], ["O", "2i", 0.4141, 0.3871, 0.3945], ["O", "2i", 0.4268, 0.3861, 0.8915], ["O", "2i", 0.4266, 0.8609, 0.3548]], "relaxed_in": "r²SCAN+U (U = 1.7 eV on Mn and 3 eV on W)", "starting_structure": "a calculated one from the Materials Project"}, "ground_state": {"method": "r²SCAN+U", "program": "dft", "energy_above_hull_meV_per_atom": 72}, "notes_on_the_results": {"notes": ["By their coarse meshes of k-points, the list's energies can be several meV off.", "Spins are opposed in all of the W2–W2 pairs at 3.08 Å and in none at 3.11 Å. The spins form (102) layers 1.6 to 1.8 Å apart, two up and two down.", "This is the lowest state found from 28 collinear starts. The list's distances and energies, per magnetic atom, are from rougher runs with fewer k-points, on the structure relaxed from parallel spins. With the two compared states relaxed and with the full k-points, this state lies 28 meV per magnetic atom below parallel spins. The list leaves out further states, from −15.6 up. The atoms that count as magnetic here are all of the Mn and half of the W.", "The electrons with a U may settle in several states, and this is the lowest that a search found in this cell.", "A U works against bonds between atoms of Mo or W, and favours moments in their place. In our tests the U stretched the Mo–Mo pairs of four halides 0.6 to 0.7 Å beyond their measured lengths, which r²SCAN alone missed by 0.2 to 0.3. It stretched two other crystals' by 0.2, and left several as they were. In this crystal, atoms of Mo or W have moments, and their polyhedra share edges or faces. Not all such neighbours really bond. But if these do, their moments, their couplings and the gap may be false, and a form with shorter bonds may be more stable. An oxide may also seem much more stable than it is: of 36 with such moments, the U lowered the energy above the hull in 28, and by over 100 meV per atom in 11."]}}